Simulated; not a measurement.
{"formula": "MgAgAu2", "space_group": "I-4m2", "property": "optical response and colour of a metal", "method": {"name": "r²SCAN", "program": "dft", "known_error": "In our tests on 21 metals, its reflectance near 633 nm missed the measured one by 4 percentage points in the median, but by 19 to 28 in copper, TiN and AuAl₂, and in an earlier test by 38 in VN."}, "notes": ["The spectrum is that of independent particles, without local fields or spin–orbit coupling. The free electrons' damping isn't calculated, but taken as 0.1 eV. The transitions between bands are smeared by 0.1 eV, and their lifetimes, which would smooth peaks and dips, are left out.", "A reflectance is a flat surface's at normal incidence, and the colour is that of its mirror reflection in daylight. They and ε are means over polarisations. The film is free-standing and has that mean ε, and the sunlight is AM1.5G. The sphere is far smaller than the wavelength, and a value for a range is a mean over photon energy. The dip is the lowest clear local minimum from 390 to 750 nm, and its place is only rough.", "r²SCAN puts the filled d bands of Ag and Au too high, so any transitions from them begin too low, in a true metal by some tenths of an eV.", "The lowest plasmon is taken as the first energy at which ε₁ rises through zero with an ε₂ under 2, or under 5 if that zero is sharp."], "structure": {"cell": {"a": 4.074, "c": 8.344}, "sites": [["Mg", "2a", 0, 0, 0], ["Ag", "2c", 0, 0.5, 0.25], ["Au", "2b", 0, 0, 0.5], ["Au", "2d", 0, 0.5, 0.75]], "relaxed_in": "r²SCAN", "starting_structure": "a calculated one from the Alexandria database"}, "values": {"unscreened_plasma_energy_of_free_electrons_eV": 8.14, "least_unscreened_plasma_energy_over_polarisations_eV": 7.71, "polarisation_of_plasmon_and_onset": "along c", "lowest_plasmon_eV": null, "interband_onset_eV": null, "reflectance_percent": {"450 nm": 43, "550 nm": 82, "633 nm": 86, "650 nm": 86}, "permittivity_at_633_nm": {"ε1": -17, "ε2": 6.1}, "dip_in_reflectance": {"wavelength_nm": 430, "reflectance_percent": 42}, "interband_ε2": {"0.5 eV": 37, "0.75 eV": 26, "1 eV": 13, "1.25 eV": 11, "1.5 eV": 15, "2 eV": 4.9, "3 eV": 7.3, "5 eV": 3.9}, "plasmonic_quality_−ε1/ε2_at_633_nm": 2.7, "colour_CIELAB": {"L*": 92, "a*": -6, "b*": 29, "C*": 30}, "sunlight_absorbed_by_an_opaque_piece_percent": 20, "daylight_through_a_10_nm_film_percent": 50, "width_of_hyperbolic_range_eV": 0.0, "absorption_of_a_small_sphere_in_water_um2_per_um3": {"400 to 700 nm": 31, "700 to 1350 nm": 2.0}, "mean_interband_ε2_from_800_to_2500_nm": 19}, "ground_state": {"method": "r²SCAN", "program": "dft", "energy_above_hull_meV_per_atom": 7, "magnetic_order": "none"}, "notes_on_the_results": {"notes": ["The free electrons' plasma energy is 8.14 eV (7.7 across c and 8.9 along c). The plasmon is given for light polarised along c, where the crystal conducts best. That polarisation's ε₁ first rises through zero at 6.81 eV, but with an ε₂ of 2.9 that is too damped to count as a plasmon. With such a loss a zero counts only if its width is under a fifth of its energy, and this one's width is more than that energy. That polarisation has no plasmon up to 23 eV.", "Up to 8 eV, the mean ε₂ of the transitions between bands has local peaks of 18 at 1.4 eV and 8.1 at 3.2 eV. For light polarised along c, the ε₂ of the transitions between bands is already over 1 at 0.3 eV, the lowest energy that is looked at, so no onset is given.", "At 633 nm, depending on the polarisation, it reflects 83% across c and 91% along c, a contrast of 8 points.", "Between 0.5 and 5 eV, a small sphere of it in water absorbs with its most prominent peak at 2.56 eV, where its cross-section for each volume is 71 μm² per μm³ and ε is −3.9 + 2.8i for the polarisation that absorbs most. By 5 eV that cross-section has risen further, to 117. The sphere's plasmon needs ε₁ near −3.5 and a small ε₂.", "From 7.06 eV to 7.95 eV, ε₁ is negative for one polarisation and positive for another, and that is the widest of several such stretches. But to count as hyperbolic it has to be larger in size than ε₂ in both, and no such range is 0.05 eV wide. Within that stretch it comes nearest at 7.80 eV, where ε is 0.17 + 2.6i across c and −0.14 + 2.3i along c.", "The remaining notes are on the crystal's structure and ground state.", "Another structure of this formula, one from Alexandria in space group Pmmn, lies 6 meV per atom below the crystal."]}, "run_times": {"this_property": ["r²SCAN single point with independent-particle optics (4 atoms, 864 k-points, 57 bands, k·p interpolation between the k-points): 61 s on 4 vCPUs (Intel Xeon)."]}}